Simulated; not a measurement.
{"property": "capture of carriers at a defect's level", "host": "β-Ga₂O₃", "formula": "Ga2O3", "space_group": "C2/m", "defect": "C on a site of O next to Si on a site of Ga", "symbol": "C_O–Si_Ga", "level": "(+1/0)", "lies_on": "site 1 of Ga's 2 kinds (4 O at a mean 1.84 Å in the crystal) and site 3 of O's 3 kinds (3 Ga at a mean 1.87 Å in the crystal)", "series": ["Capture at the levels of C_O–Si_Ga in β-Ga₂O₃", "Capture at the (+1/0) level of C_O in β-Ga₂O₃, alone and with a neighbouring defect", "Capture at the (+1/0) level of Si_Ga in β-Ga₂O₃, alone and with a neighbouring defect"], "method": "Every value is calculated by DFT, and not measured, in our plane-wave PAW DFT code. Each is under its method's name: the screened hybrid HSE06; DD-r²SCAN, which is r²SCAN with a share of 1/ε∞ = 0.265 of unscreened exact exchange; the middle-range hybrid HISS; or plain r²SCAN, whose gap is too narrow. The cell has 170 sites, on r²SCAN's lattice, with one mean-value k-point and smooth cutoffs centred on 510 eV (HSE06 and HISS) and 540 eV (DD-r²SCAN and r²SCAN). Each charge's start came from a search of many sites, shapes and spins in r²SCAN and HSE06, on an earlier build. HSE06 relaxed those starts. To find two states that a downhill path joins, one charge's structure is then given the other charge and relaxed. Each method relaxed both states at those spins, and followed each along the line through the minima, with closed shells kept unpolarised. Lower electronic states were searched for at both minima's structures, and not at the other points. The points take a looser SCF tolerance than the default, which moved a test's energy by under 0.2 meV. Where the carrier leaves its orbital on the defect, the difference of the two curves is extended as a straight line. Levels have Kumagai and Oba's correction (Phys. Rev. B 89, 195205), and count from that method's own band edges. The ions beyond the cell are added, as a second vibration that a point charge displaces, to the relaxation energies, Huang–Rhys factors, light, barriers and cross-sections. Cross-sections follow Alkauskas, Yan and Van de Walle (Phys. Rev. B 90, 075202), on each method's anharmonic curves. All take HSE06's electron–phonon coupling with the bands within 26 meV of the edge, uncorrected for the cell's charge, and a point charge's Sommerfeld factor at HSE06's harmonic mean mass. That analysis is by our own code. There is no spin–orbit coupling, dispersion term, vibrational entropy or narrowing of the gap by vibrations.", "lab_check": {"result": "This kind missed most of the marks that were set before it was compared with measurements. Only its levels passed. The figures are HSE06's, mostly for Si, Ge and GaN, and no gate oxide or silicon nitride was checked.", "levels": "Passed in HSE06 and DD-r²SCAN, and missed in the other two. 55 of 57 were found, and missed by 0.13 eV on average (10% of the gap), and by up to 0.67. DD-r²SCAN's missed by 0.13, HISS's by 0.18 and r²SCAN's by 0.28. Differences within a host missed by 0.14 eV, which is 90% of their mean size, though those over 0.2 eV had the right sign in 93% of pairs. The only three in oxides (Ga₂O₃ and ZnO) were all about 0.4 eV too shallow (34 to 71% of their depth). HSE06's gaps of GaN and AlN are 8% too narrow, and the other hybrids' 5 to 16% too wide. Oxides' gaps may be further off.", "relaxation_energies": "Missed. 20 were too large by 0.17 eV on average (53% of the measured mean), as an offset and not a factor, and the other hybrids' were larger still. In GaN about 0.07 eV of that comes from how the measured ones are defined. Changes within a host were good to 28%, and those over 0.1 eV had the right sign in 96% of pairs. Ten phonon energies were 37% too low, largely as they leave out the ions beyond the cell.", "light": "Missed. All 16 energies were too low, by 0.45 eV on average (17%; DD-r²SCAN's missed by 12% and HISS's by 11%) and by up to 1.3 in ZnO, though changes over 0.2 eV within a host all had the right sign. Ten widths in GaN were within 11% on average, but their order was unreliable.", "cross_sections": "Missed badly. 30 of 44 got a value. The 16 that release under three times their relaxation energy were off by a median factor of 10, and by up to 10⁵. The other 14 were off by a median factor of about 6,000, and by up to 10¹⁰ or more, nearly all too low, as were all 7 at attractive centres.", "barriers": "Missed. The cross-sections' own had a value for only 11, which missed by 0.02 eV on average, or as much as their size. Of the 16 classical barriers on the curves, 8 were under 0.1 eV, and the rest were 0.12 to 2.3 eV. So a high barrier or a small cross-section here doesn't show that the real capture is slow."}, "known_error": "A random sample, of 69 levels of 25 defects, was repeated in HSE06 in a cell about twice as large, at one k-point. In gaps over 2 eV the levels moved by 0.3% of the gap on average, the relaxation energies by 1.5% of their mean and the barriers by 5% of theirs. In narrower gaps those were 1.3%, 7% and 27%, the last mostly in a few cases. Cross-sections typically moved under twofold, but at worst by over 10⁵ (in Ge). By the later, fuller set of those repeats, about one in nine distances between the minima, and one in seven Huang–Rhys factors, moved by 10% or more. Searching 26 crossings in all coordinates changed their barriers by about 20% of their mean, and lowered 5 by over 0.1 eV. In a small cell, VASP's HSE06 repeated 172 sums of the two relaxation energies to 0.3% of their mean in the wider gaps, and to 0.5% in the narrower. In one more it ended in another electronic state, and was 55% higher. A barrier that rests on an extended curve is rough. Searching 61 defects again, with three times the random moves, found a lower state at 7 of their 183 stable charges (4%).", "definitions": "Q is the mass-weighted distance along the straight line from the higher charge's minimum (x = 0) to the lower's (x = 1). A charge's relaxation energy is its energy at the other's structure above its own minimum. Its phonon energy is from the cell's curvature along Q about that minimum, and its Huang–Rhys factor counts the phonons in its relaxation. A barrier on the curves is the least classical energy at which the two states meet, with the carrier at its band's edge. Tunnelling or a crossing off the line can make a real activation energy far lower, and a repulsive centre's field adds to it. Marcus's is (released − λ)²/4λ, for the mean relaxation energy λ, where the two are within twofold. A capture is inverted if it releases more than the final charge's relaxation energy. Light's energies are vertical ones, between the level and that band's edge. They're given where they lie in the gap and both charges keep the carrier on the defect, and don't show that it glows. A width is at half height, for a Gaussian. It takes one vibration along the line for all those in the cell, and so is narrower than they would give wherever soft and stiff ones both take part. A cross-section is for direct capture by many phonons alone, into one final structure, and is the coefficient over √(3kT/m), with the density-of-states mass. It leaves out capture through excited or hydrogen-like states, other vibrations, Auger capture and light, so a real one can be far larger. The carrier is taken to be in its band, though many oxides trap holes by themselves. A host's atom between the sites, with an empty site beside it, has sometimes just swung aside by about 1 Å, with its bonds whole. A small v is a vacancy.", "notes_with_values_in_HSE06_unless_they_name_another_method": ["In this host HSE06 traps a hole with no defect, about 0.24 eV from its band's edge. So a defect binds one only by as much as its level is deeper than that.", "Some of these results are doubtful; see the notes after them."], "band_gap_eV": {"HSE06": 4.21, "DD-r²SCAN": 5.54, "HISS": 5.39, "r²SCAN": 3.02}, "level_above_valence_band_eV": {"HSE06": 3.01, "DD-r²SCAN": 3.48, "HISS": 3.57, "r²SCAN": 1.94}, "distance_between_the_minima_u½Å": {"HSE06": 4.01, "DD-r²SCAN": 3.98, "HISS": 4.07, "r²SCAN": 3.85}, "longest_move_of_an_atom_Å": {"HSE06": 0.63, "DD-r²SCAN": 0.62, "HISS": 0.64, "r²SCAN": 0.62}, "part_of_each_relaxation_energy_from_ions_beyond_the_cell_eV": 0.3, "states": [{"charge": 1, "net_spin_μB": 0, "structure_in_HSE06": "One C lies 0.58 Å from a 3-fold site of O, with 1 O at 1.58 Å, 1 Si at 1.85 Å and 2 Ga at 1.96 to 2.01 Å. One Si lies on a 4-fold site of Ga, with 3 O at 1.65 to 1.67 Å and 1 C at 1.85 Å. Those two atoms are 1.85 Å apart.", "relaxation_energy_eV": {"HSE06": 1.71, "DD-r²SCAN": 1.64, "HISS": 1.76, "r²SCAN": 1.4}, "phonon_energy_meV": {"HSE06": 71, "DD-r²SCAN": 67, "HISS": 72, "r²SCAN": 62}, "Huang_Rhys_factor": {"HSE06": 24.0, "DD-r²SCAN": 24.0, "HISS": 24.0, "r²SCAN": 22.0}}, {"charge": 0, "net_spin_μB": 1, "structure_in_HSE06": "One C lies on a 3-fold site of O, with 1 Si at 1.78 Å and 2 Ga at 1.90 to 1.94 Å. One Si lies on a 4-fold site of Ga, with 3 O at 1.67 to 1.68 Å and 1 C at 1.78 Å. Those two atoms are 1.78 Å apart.", "relaxation_is_a_rough_one_from_an_extended_curve_in": "HSE06, DD-r²SCAN, HISS and r²SCAN", "relaxation_energy_eV": {"HSE06": 3.07, "DD-r²SCAN": 3.47, "HISS": 3.69, "r²SCAN": 2.65}, "phonon_energy_meV": {"HSE06": 36, "DD-r²SCAN": 38, "HISS": 38, "r²SCAN": 36}, "Huang_Rhys_factor": {"HSE06": 81.0, "DD-r²SCAN": 88.0, "HISS": 93.0, "r²SCAN": 70.0}}], "electron_capture": {"reaction": "C_O–Si_Ga(+1) + e⁻ → C_O–Si_Ga(0)", "centre": "attractive", "energy_released_eV": {"HSE06": 1.19, "DD-r²SCAN": 2.06, "HISS": 1.82, "r²SCAN": 1.08}, "barrier_rests_on_an_extended_curve_in": "HSE06, DD-r²SCAN and HISS", "Marcus's_barrier_eV": {"HSE06": 0.15, "r²SCAN": 0.11}, "absorbed_light_that_frees_the_carrier_eV": {"HSE06": 2.91, "DD-r²SCAN": 3.7, "HISS": 3.58, "r²SCAN": 2.48}, "doubts_on_the_cross_section": "An attractive centre often captures much faster through its hydrogen-like states.", "direct_multiphonon_cross_section_at_300_K_cm²": {"HSE06": 4.1e-21, "DD-r²SCAN": 6.4e-18, "HISS": 9.4e-20, "r²SCAN": 8.5e-20}, "its_range_among_the_hybrids_in_decades": 3.2, "in_HSE06": {"coupling_eV_per_u½Å": 0.0075, "coupling_taken_at": "C_O–Si_Ga(0)", "Sommerfeld_factor_at_300_K": 7.7, "coefficient_at_300_K_cm³_per_s": 9.1e-14, "cross_section_cm²": {"150 K": 4.5e-24, "450 K": 1.4e-19}, "its_activation_energy_near_300_K_eV": 0.26}}, "hole_capture": {"reaction": "C_O–Si_Ga(0) + h⁺ → C_O–Si_Ga(+1)", "centre": "neutral", "energy_released_eV": {"HSE06": 3.01, "DD-r²SCAN": 3.48, "HISS": 3.57, "r²SCAN": 1.94}, "barrier_on_the_curves_eV": {"HSE06": "not found, as the level stops moving", "DD-r²SCAN": "not found, as the level stops moving", "HISS": "not found, as the level stops moving", "r²SCAN": "not found, as the level stops moving"}, "Marcus's_barrier_eV": {"HSE06": 0.04, "r²SCAN": 0.0}, "emitted_light_eV": {"HSE06": 1.3, "DD-r²SCAN": 1.85, "HISS": 1.81, "r²SCAN": 0.54}, "its_width_at_0_K_eV": {"HSE06": 0.42, "DD-r²SCAN": 0.43, "r²SCAN": 0.41}, "no_cross_section": "The curves give none."}, "agreement_between_methods": {"the_level_lies": {"in the gap's upper half": "HSE06, DD-r²SCAN, HISS and r²SCAN"}, "the_electron's_capture_is": {"not inverted": "HSE06, DD-r²SCAN, HISS and r²SCAN"}, "the_hole's_capture_is": {"inverted": "HSE06, DD-r²SCAN, HISS and r²SCAN"}, "range_of_λ_among_the_hybrids_as_percent_of_its_mean": 13}, "atoms_in_HSE06": {"orbital_that_takes_the_carrier": "By Löwdin's projections at x = 0.5 and one k-point, which can make like atoms differ, it has 63% on C1 (mostly p) and 15% on O1 (mostly p), and 1% on the half of the atoms that is furthest from the defect.", "bonds_and_near_distances_that_change_most_Å_from_+1_to_0": ["O1–C1 1.584 → 2.762", "Ga5–O1 2.178 → 1.934", "Ga4–O1 2.021 → 1.846", "Ga3–O1 1.981 → 1.845", "Ga6–O2 2.129 → 2.010", "O4–Ga5 2.253 → 2.339"], "columns": "atom | place at x = 0, in Å from the defect's middle | move to x = 1, in Å | moments at x = 0 and 1, in μB | Bader charges likewise", "nearest_atoms": ["C1 | 0.45 0.73 0.37 | 0.09 -0.03 -0.54 | 0.00 0.64 | -1.16 -1.67", "Si1 | -0.45 -0.73 -0.37 | 0.00 -0.02 -0.12 | 0.00 0.08 | 3.19 3.19", "O1 | 0.12 0.79 1.92 | -0.16 0.05 0.61 | 0.00 0.04 | -1.19 -1.33", "O2 | -0.79 -0.65 -1.98 | -0.11 -0.10 -0.11 | 0.00 0.02 | -1.54 -1.53", "O3 | 0.42 -2.13 -0.19 | 0.00 -0.02 -0.05 | 0.00 0.00 | -1.52 -1.51", "O4 | -1.76 -0.79 0.67 | 0.05 0.00 -0.04 | 0.00 0.01 | -1.53 -1.53", "Ga1 | -0.42 2.30 -0.42 | -0.01 0.00 -0.05 | 0.00 0.05 | 1.79 1.78", "Ga2 | 2.44 0.82 0.12 | 0.01 -0.01 -0.03 | 0.00 0.04 | 1.89 1.88", "Ga3 | 0.99 -0.77 2.78 | -0.05 0.07 0.04 | 0.00 0.01 | 1.97 1.98", "Ga4 | 0.99 2.39 2.79 | -0.03 -0.03 0.05 | 0.00 0.00 | 1.96 1.98", "Ga5 | -2.04 0.87 2.16 | 0.09 0.02 0.08 | 0.00 0.00 | 2.02 2.04", "Ga6 | -0.56 -2.22 -3.40 | -0.02 -0.01 -0.01 | 0.00 0.00 | 2.05 2.05"]}, "curves_in_HSE06": {"columns": "x | Q in u½Å | the cell's energy in eV above its own minimum, of C_O–Si_Ga(+1) | of C_O–Si_Ga(0). Brackets mark a point that the curve leaves out, as one charge's electrons are changing their state there or before it, and a dash one that wasn't obtained.", "points": ["-0.36 | -1.44 | 2.690 | (4.234)", "-0.29 | -1.17 | 1.459 | (3.009)", "-0.21 | -0.85 | 0.613 | (2.168)", "-0.18 | -0.72 | 0.406 | (1.961)", "0.00 | 0.00 | 0.000 | (1.555)", "0.17 | 0.67 | 0.148 | (1.656)", "0.33 | 1.34 | 0.418 | 1.320", "0.50 | 2.00 | 0.692 | 0.715", "0.67 | 2.67 | 0.942 | 0.302", "0.83 | 3.34 | 1.177 | 0.072", "1.00 | 4.01 | 1.418 | 0.000", "1.23 | 4.93 | 1.798 | 0.126", "1.51 | 6.04 | 2.395 | 0.588", "1.79 | 7.17 | 3.231 | 1.405", "2.07 | 8.31 | 4.376 | 2.624"]}, "host_crystal": {"primitive_cell_Å": ["0.0000 3.0398 0.0000", "-1.3888 0.0000 5.6410", "6.1283 -1.5199 0.0022"], "supercell_matrix": [[-2, -2, -1], [-4, 1, 0], [1, -1, -2]], "nearest_image_Å": 12.6, "means_over_directions_in_r²SCAN": {"optical_permittivity": 3.78, "static_permittivity": 11.0, "mean_longitudinal_optical_phonon_meV": 80}, "masses_of_one_band_and_valley_in_HSE06": {"electron": {"density_of_states": 0.27, "harmonic_mean": 0.27}, "hole": {"density_of_states": 3.7, "harmonic_mean": 3.6}}}, "notes_on_the_results": {"notes_with_values_in_HSE06_unless_they_name_another_method": ["In the search for starts this pair at +1 lay above its separated parts at every Fermi level, so there it isn't bound, and would last only while they can't move.", "When the lowest C_O–Si_Ga(+1) was given an electron, a carrier stayed spread over the cell as it relaxed.", "In HSE06, DD-r²SCAN, HISS and r²SCAN the level stops moving along the line before it reaches the valence band. An excited state, which an extended curve may follow, or other motions could still take it there, so this doesn't show that holes are captured slowly.", "In HSE06, DD-r²SCAN, HISS and r²SCAN an atom moves by over 0.6 Å, so one straight vibration describes the change only roughly."]}, "run_times": ["HSE06 relaxation and search for lower electronic states in our DFT code, 4 runs (170 atoms): 24 to 25 s each on one H100.", "HSE06 in our DFT code: both charges' relaxations, the points of both curves, and the searches for lower electronic states (170 atoms): 207 s on one H100.", "HSE06 relaxation of the perfect supercell, and band edges in the primitive cell, in our DFT code (170 atoms): 19 s on one H200.", "HSE06 electron–phonon couplings with the band edges in our DFT code (170 atoms): 113 s on one H100.", "DD-r²SCAN in our DFT code: both charges' relaxations, the points of both curves, and the searches for lower electronic states (170 atoms): 280 s on one H100.", "DD-r²SCAN relaxation of the perfect supercell, and band edges in the primitive cell, in our DFT code (170 atoms): 17 s on one H200.", "HISS in our DFT code: both charges' relaxations, the points of both curves, and the searches for lower electronic states (170 atoms): 279 s on one H100.", "HISS relaxation of the perfect supercell, and band edges in the primitive cell, in our DFT code (170 atoms): 51 s on one H200.", "r²SCAN in our DFT code: both charges' relaxations, the points of both curves, and the searches for lower electronic states (170 atoms): 1,217 s on 32 vCPUs (Intel Xeon 6975P-C).", "r²SCAN relaxation of the perfect supercell, and band edges in the primitive cell, in our DFT code (170 atoms): 20 s on 32 vCPUs (AMD EPYC)."]}